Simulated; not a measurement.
{"series": "Permittivity and gap: perovskite SrTiO₃ with 1 M for Ti in 4 formula units, as a (001) film at −1% biaxial strain", "what_changes": "M", "about": "These values are gathered from the members' own records, and the series may have further members that aren't given here. A pair of members is compared in the methods that have both. The methods disagree on it if two put it in opposite orders, each by more than any stated margin, and it's otherwise too close to tell if one is within that margin. Signs are counted likewise. A percentage is null where the mean size is within the margin. Agreement between methods doesn't show that they're right.", "quantities": [{"quantity": "1000 over the static permittivity normal to the film", "methods_and_checks": ["DFT in VASP at 0 K, in small ordered cells, from structures that the learned potential PET-MAD proposed. Each functional has its own relaxations. A ferroelectric cell's permittivity is that of one frozen domain. So a dopant or strain that makes it more polar can lower it here, and yet raise it at room temperature, by bringing the Curie point nearer. No such permittivity has a check against measurements. Of the checks against measurements that bear on such cells, r²SCAN+rVV10 passed 2 and missed 4, as the members' records say. It missed the check of changes with doping and alloying. A doped cell is one arrangement in one shape of cell, either of which can decide the sign of a change. Undoped SrTiO₃ is slightly ferroelectric here in r²SCAN+rVV10 and PBEsol, but not in the LDA, so a change that undoes this can raise its permittivity. The real crystal isn't polar even when cold, because of its ions' quantum motion, which is left out here."], "members": [{"member": "Hf", "note": "By formal charges, its ions' shifts give a polarisation in µC/cm² of 9.6 in r²SCAN+rVV10, 10.6 in PBEsol and 8.4 in the LDA. Its own record lists a doubt.", "r²SCAN+rVV10": 23.5, "PBEsol": 22.3, "LDA": 20.8}, {"member": "Zr", "note": "By formal charges, its ions' shifts give a polarisation in µC/cm² of 10.3 in r²SCAN+rVV10, 12.1 in PBEsol and 9 in the LDA. Its own record lists a doubt.", "r²SCAN+rVV10": 23.6, "PBEsol": 20.0, "LDA": 21.7}], "agreement": {"margin": 0.4, "all methods": {"on_each_member's_sign": {"agree": 2, "disagree": 0}, "on_each_pair's_order": {"agree": 0, "disagree": 1}}, "PBEsol against r²SCAN+rVV10": {"on_each_member's_sign": {"agree": 2, "disagree": 0}, "on_each_pair's_order": {"agree": 0, "disagree": 0, "too_close_to_tell": 1}, "mean_difference": -2.4, "mean_absolute_difference_as_percent_of_the_mean_size": 10.2, "mean_absolute_difference_in_changes_between_members_as_percent_of_their_mean_size": null}, "LDA against r²SCAN+rVV10": {"on_each_member's_sign": {"agree": 2, "disagree": 0}, "on_each_pair's_order": {"agree": 0, "disagree": 0, "too_close_to_tell": 1}, "mean_difference": -2.3, "mean_absolute_difference_as_percent_of_the_mean_size": 9.8, "mean_absolute_difference_in_changes_between_members_as_percent_of_their_mean_size": null}}}, {"quantity": "1000 over the mean static permittivity", "methods_and_checks": ["DFT in VASP at 0 K, in small ordered cells, from structures that the learned potential PET-MAD proposed. Each functional has its own relaxations. A ferroelectric cell's permittivity is that of one frozen domain. So a dopant or strain that makes it more polar can lower it here, and yet raise it at room temperature, by bringing the Curie point nearer. No such permittivity has a check against measurements. Of the checks against measurements that bear on such cells, r²SCAN+rVV10 passed 2 and missed 4, as the members' records say. It missed the check of changes with doping and alloying. A doped cell is one arrangement in one shape of cell, either of which can decide the sign of a change. Undoped SrTiO₃ is slightly ferroelectric here in r²SCAN+rVV10 and PBEsol, but not in the LDA, so a change that undoes this can raise its permittivity. The real crystal isn't polar even when cold, because of its ions' quantum motion, which is left out here."], "members": [{"member": "Hf", "note": "By formal charges, its ions' shifts give a polarisation in µC/cm² of 9.6 in r²SCAN+rVV10, 10.6 in PBEsol and 8.4 in the LDA. Its own record lists a doubt.", "r²SCAN+rVV10": 3.9, "PBEsol": 3.6, "LDA": 6.8}, {"member": "Zr", "note": "By formal charges, its ions' shifts give a polarisation in µC/cm² of 10.3 in r²SCAN+rVV10, 12.1 in PBEsol and 9 in the LDA. Its own record lists a doubt.", "r²SCAN+rVV10": 2.1, "PBEsol": 6.2, "LDA": 5.1}], "agreement": {"margin": 0.3, "all methods": {"on_each_member's_sign": {"agree": 2, "disagree": 0}, "on_each_pair's_order": {"agree": 0, "disagree": 1}}, "PBEsol against r²SCAN+rVV10": {"on_each_member's_sign": {"agree": 2, "disagree": 0}, "on_each_pair's_order": {"agree": 0, "disagree": 1}, "mean_difference": 1.9, "mean_absolute_difference_as_percent_of_the_mean_size": 73.3, "mean_absolute_difference_in_changes_between_members_as_percent_of_their_mean_size": 244.4}, "LDA against r²SCAN+rVV10": {"on_each_member's_sign": {"agree": 2, "disagree": 0}, "on_each_pair's_order": {"agree": 1, "disagree": 0}, "mean_difference": 2.95, "mean_absolute_difference_as_percent_of_the_mean_size": 98.3, "mean_absolute_difference_in_changes_between_members_as_percent_of_their_mean_size": 5.6}}}, {"quantity": "the permittivity between fields of ±1 MV/cm normal to the film", "methods_and_checks": ["DFT in VASP at 0 K, in small ordered cells, from structures that the learned potential PET-MAD proposed. Each functional has its own relaxations. Of the checks against measurements that bear on such cells, r²SCAN+rVV10 passed none and missed 1, as the members' records say. A doped cell is one arrangement in one shape of cell, either of which can decide the sign of a change."], "members": [{"member": "Hf", "note": "Its own record lists a doubt.", "r²SCAN+rVV10": 43.6, "PBEsol": 46.6, "LDA": 52.3}, {"member": "Zr", "note": "Its own record lists a doubt.", "r²SCAN+rVV10": 42.9, "PBEsol": 50.9, "LDA": 48.2}], "agreement": {"margin": 1.3, "all methods": {"on_each_member's_sign": {"agree": 2, "disagree": 0}, "on_each_pair's_order": {"agree": 0, "disagree": 1}}, "PBEsol against r²SCAN+rVV10": {"on_each_member's_sign": {"agree": 2, "disagree": 0}, "on_each_pair's_order": {"agree": 0, "disagree": 0, "too_close_to_tell": 1}, "mean_difference": 5.5, "mean_absolute_difference_as_percent_of_the_mean_size": 12.7, "mean_absolute_difference_in_changes_between_members_as_percent_of_their_mean_size": null}, "LDA against r²SCAN+rVV10": {"on_each_member's_sign": {"agree": 2, "disagree": 0}, "on_each_pair's_order": {"agree": 0, "disagree": 0, "too_close_to_tell": 1}, "mean_difference": 7.0, "mean_absolute_difference_as_percent_of_the_mean_size": 16.2, "mean_absolute_difference_in_changes_between_members_as_percent_of_their_mean_size": null}}}, {"quantity": "the gap, in eV", "methods_and_checks": ["DFT in VASP at 0 K, in small ordered cells, from structures that the learned potential PET-MAD proposed. Each functional has its own relaxations, but for the hybrids and any G₀W₀, which are on the r²SCAN+rVV10 structures. Of the checks against measurements that bear on such cells, HSE06 passed 1 and missed none, as the members' records say. A doped cell is one arrangement in one shape of cell, either of which can decide the sign of a change."], "members": [{"member": "Hf", "note": "Its own record lists a doubt.", "r²SCAN+rVV10": 2.47, "PBEsol": 2.12, "LDA": 2.1, "HSE06": 3.6, "dielectric-dependent hybrid": 3.68}, {"member": "Zr", "note": "Its own record lists a doubt.", "r²SCAN+rVV10": 2.46, "PBEsol": 2.16, "LDA": 2.1, "HSE06": 3.6, "dielectric-dependent hybrid": 3.67}], "agreement": {"margin": 0.02, "all methods": {"on_each_member's_sign": {"agree": 2, "disagree": 0}, "on_each_pair's_order": {"agree": 0, "disagree": 0, "too_close_to_tell": 1}}, "PBEsol against r²SCAN+rVV10": {"on_each_member's_sign": {"agree": 2, "disagree": 0}, "on_each_pair's_order": {"agree": 0, "disagree": 0, "too_close_to_tell": 1}, "mean_difference": -0.325, "mean_absolute_difference_as_percent_of_the_mean_size": 13.2, "mean_absolute_difference_in_changes_between_members_as_percent_of_their_mean_size": null}, "LDA against r²SCAN+rVV10": {"on_each_member's_sign": {"agree": 2, "disagree": 0}, "on_each_pair's_order": {"agree": 0, "disagree": 0, "too_close_to_tell": 1}, "mean_difference": -0.365, "mean_absolute_difference_as_percent_of_the_mean_size": 14.8, "mean_absolute_difference_in_changes_between_members_as_percent_of_their_mean_size": null}, "HSE06 against r²SCAN+rVV10": {"on_each_member's_sign": {"agree": 2, "disagree": 0}, "on_each_pair's_order": {"agree": 0, "disagree": 0, "too_close_to_tell": 1}, "mean_difference": 1.14, "mean_absolute_difference_as_percent_of_the_mean_size": 46.0, "mean_absolute_difference_in_changes_between_members_as_percent_of_their_mean_size": null}, "dielectric-dependent hybrid against r²SCAN+rVV10": {"on_each_member's_sign": {"agree": 2, "disagree": 0}, "on_each_pair's_order": {"agree": 0, "disagree": 0, "too_close_to_tell": 1}, "mean_difference": 1.21, "mean_absolute_difference_as_percent_of_the_mean_size": 49.1, "mean_absolute_difference_in_changes_between_members_as_percent_of_their_mean_size": null}}}]}